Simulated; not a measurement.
{"formula": "Sr6IrAu3", "space_group": "P2_1/c", "property": "Mössbauer parameters", "of": {"nucleus": "197Au"}, "method": {"name": "r²SCAN", "program": "dft", "known_error": "Those of linear gold(I) were 11 to 38% too small, and those of square-planar gold(III) up to 1.9 mm/s off, most of all where the measured one is near zero."}, "notes": ["Spin–orbit coupling is left out, which can move the gradients at and beside Ir and Au. In our tests it moved some heavy elements' by next to nothing, and Bi's in Bi₂Se₃ by over half.", "The line was fitted to shifts from −1.47 to +2.45 mm/s, so one outside that range may be further off."], "structure": {"cell": {"a": 7.564, "b": 8.236, "c": 13.108, "beta": 122.54}, "sites": [["Sr", "4e", 0.0883, 0.0524, 0.2428], ["Sr", "4e", 0.237, 0.6928, 0.0747], ["Sr", "4e", 0.3793, 0.1716, 0.0635], ["Ir", "2a", 0, 0, 0], ["Au", "2d", 0.5, 0, 0.5], ["Au", "4e", 0.3091, 0.1079, 0.7603]], "relaxed_in": "r²SCAN", "starting_structure": "a calculated one from the Alexandria database"}, "values": {"sites": {"Au1": {"isomer_shift_mm_per_s": null, "quadrupole_splitting_mm_per_s": 0.75, "Vzz_1e21_V_per_m2": 6.63, "asymmetry": 0.65, "Vzz_axis": "towards a neighbouring Sr"}, "Au2": {"isomer_shift_mm_per_s": null, "quadrupole_splitting_mm_per_s": -0.88, "Vzz_1e21_V_per_m2": -7.69, "asymmetry": 0.72, "Vzz_axis": "at 85° to its shortest bond (to Sr)"}}}, "ground_state": {"method": "r²SCAN", "program": "dft", "energy_above_hull_meV_per_atom": 68, "magnetic_order": "none"}, "notes_on_the_results": {"notes": ["The parameters are for atoms at rest. Velocities are for the γ ray of 77.3 keV. The splitting has the sign of eQVzz, for the ground level's tabulated quadrupole moment Q of +547 mb (Stone, IAEA, INDC(NDS)-0833, 2021). A site's number counts its element's sites in the structure's order.", "At Au1 the isomer shift comes out as +8.85 mm/s.", "At Au2 the isomer shift comes out as +7.08 mm/s.", "By Löwdin's projections in the DFT code, Au1's d orbitals hold 9.71 electrons, and dxy + dx²−y² − (dxz + dyz)/2 − dz² is 0.00, with z along the axis of Vzz; Au2's d orbitals hold 9.74 electrons, and dxy + dx²−y² − (dxz + dyz)/2 − dz² is −0.01, with z along the axis of Vzz. These counts move charge from anions to cations, so they compare only between sites with like neighbours, and to about 0.03 electron. A positive imbalance makes Vzz more positive, but uneven p orbitals, which aren't counted, often outweigh it.", "The isomer shift is against a source in Pt, from the density at the nucleus by a straight line that is fitted to the measured shifts of 12 sites. It misses those by nearly a fifth of their range, so the shift isn't given as a value."]}, "run_times": {"this_property": ["r²SCAN single point with electric field gradients (20 atoms, 280 k-points): 1.9 min on 16 vCPUs (Intel Xeon).", "r²SCAN single point with electric field gradients on a coarser k-mesh as a check (20 atoms, 140 k-points): 5.0 min on 4 vCPUs (Intel Xeon).", "r²SCAN single point (20 atoms, 140 k-points): 49 s on 16 vCPUs (Intel Xeon).", "Together these used 63 vCPU-minutes."]}}